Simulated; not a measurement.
{"formula": "AuGeF6", "space_group": "P-1", "property": "a calculation that gave no result", "of": {"calculation": "magnetocrystalline anisotropy", "settings": {"functional": "r2SCAN", "self-consistent": false}}, "method": {"name": "magnetocrystalline anisotropy, for the crystal as relaxed in r²SCAN+rVV10", "program": "dft"}, "notes": ["The remaining notes are on the crystal's structure and ground state.", "Without a U, the gap in r²SCAN+rVV10 of a compound with moments on an open d shell can be several times too narrow.", "With spin–orbit coupling a gap in r²SCAN+rVV10 is usually too narrow, so it needn't be nearer the real one than the gap without.", "r²SCAN+rVV10 can choose the wrong magnetic order, or give one to a crystal that really has none."], "structure": {"cell": {"a": 4.89, "b": 5.039, "c": 5.246, "alpha": 112.45, "beta": 91.29, "gamma": 117.49}, "sites": [["Au", "1a", 0, 0, 0], ["Ge", "1f", 0.5, 0, 0.5], ["F", "2i", 0.1396, 0.6318, 0.3044], ["F", "2i", 0.2952, 0.1719, 0.7411], ["F", "2i", 0.4416, 0.181, 0.2735]], "relaxed_in": "r²SCAN+rVV10", "starting_structure": "a calculated one from the Alexandria database"}, "ground_state": {"method": "r²SCAN+rVV10", "program": "dft", "energy_above_hull_meV_per_atom": 0, "magnetic_order": "antiferromagnetic"}, "notes_on_the_results": {"notes": ["The anisotropy is not settled, since second variation couldn't be solved, and self-consistent runs alone aren't made for an order of so low a symmetry. The finest k-mesh has 60 points, with a smearing of 0.05 eV."]}, "run_times": {"this_calculation": ["r²SCAN single point with force-theorem magnetic anisotropy, stopped by an error (16 atoms, 60 k-points, spin-polarised): 28 s on 16 vCPUs (AMD EPYC).", "r²SCAN single point (16 atoms, 60 k-points, spin-polarised): 15 s on 16 vCPUs (AMD EPYC).", "pymatgen, Ewald sums of magnetic dipoles: 1 s on 4 vCPUs (Intel Xeon).", "Together these used 12 vCPU-minutes."]}}